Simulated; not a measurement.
{"title": "A matched pair for the selective deposition of Mo: Mo(cht)(CO)₃, with SiMe₃(NMe₂) as the inhibitor, on TiN(100) and on Al₂O₃", "precursor": "Mo(cht)(CO)₃ [tricarbonyl(cycloheptatriene)molybdenum]", "inhibitor": "SiMe₃(NMe₂) [(dimethylamino)trimethylsilane]", "co-reactant": "H₂ [hydrogen]", "series": ["Selective deposition: each precursor, after SiMe₃(NMe₂) [(dimethylamino)trimethylsilane], on two surfaces. The first is bare TiN(100), and the second is amorphous Al₂O₃ with 7.2 OH per nm²", "Selective deposition: Mo(cht)(CO)₃ [tricarbonyl(cycloheptatriene)molybdenum], after each inhibitor, on two surfaces. The first is bare TiN(100), and the second is amorphous Al₂O₃ with 7.2 OH per nm²"], "method": "Plane-wave PAW DFT, on periodic slabs. Learned potentials quenched any glass and proposed the poses and paths, and r²SCAN+rVV10 refined the lowest, so it gives the structures, bond lengths and charges. The other functionals' energies are single points on those structures, with hybrids only where the slab has a gap. A lower pose or path may exist, and only a few sorts of first reaction were searched. On a layer those were up to three sorts at what is left of the surface, and one attack on the inhibitor.", "known_errors": "Such calculations failed our test of whether they predict a measured selectivity. A kinetic rule, which we fixed beforehand, turned their energies into a call of growth on one surface, on the other, or with no selectivity. It was right for 22 of 50 published cases (44%), where always saying “no selectivity” is right for 25. Of the 25 selective cases it got 6 and had 3 backwards, and it called 9 of the other 25 selective. Where all the functionals agreed it was right for 19 of 38. On 24 further cases it got 11, as does that same guess. This tests the slabs, the energies and that rule together, and says nothing of any one energy's accuracy. The simpler comparisons of rates that are given here weren't tested themselves, and neither they nor the methods' agreement should be read as a forecast of whether or where a film grows. Each surface is one small, ideal patch, which is taken to stay as it is. A rate is that of the most reactive site that was found, however scarce, so a face with few such sites can seem as reactive as one with many. Steps, grain boundaries, dirt, later reactions, the precursor's decomposition in the gas and the growth of nuclei are left out, so a ratio of first steps' rates isn't a film's selectivity. This method's transition states missed our check against measurements: r²SCAN+rVV10 put 18 of 19, mostly of small molecules on silicon and metals, lower against the gas than experiments do, and was off by 0.38 eV on average (76% of their mean size, or 3.7 decades in a rate at 250 °C), and rev-vdW-DF2 by 0.30 eV (59%). A second check judged r²SCAN+rVV10's mean errors by pass marks that we fixed beforehand. Its measurements are mostly of small molecules, and its desorptions mostly of weakly bound ones, near 200 K. The 55 free-energy barriers to desorption from metals were 22% off, mostly too high, which passes, but is no better than guessing one value for all (rev-vdW-DF2 was 30% off, mostly too low, and misses). Without Au and Ag r²SCAN+rVV10's error is 32%, which would miss. The 31 on bare oxides and graphite were 18% off, which passes (rev-vdW-DF2 was 29% off, and misses). The 20 prefactors of desorption were 1.5 decades off, mostly too high, which only just passes, but is no better than guessing one value for all. The 16 free-energy barriers to a first reaction on metals were 26% off, mostly too low, which misses (rev-vdW-DF2 was 26% off, mostly too low, and misses). The 14 free-energy barriers to a layer's decomposition on metals were 51% off, mostly too high, which misses, and is no better than guessing one value for all (rev-vdW-DF2 was 50% off, and misses). The worst was four times too high, in a perfect layer that left its fragments no free site, and 3 more layers gave no value. The 10 chances that a precursor reacts at a collision were 4.2 decades off, too high in 8, which misses, and is no better than guessing one value for all (rev-vdW-DF2 was 4.0 decades off, too high in 8, and misses). About half of those references are our estimates from the dose that saturates a face, whereas the calculation is for its best site. The 12 chances that H₂ or CH₄ reacts at a collision with a metal were 1.6 decades off, too high in 12, which passes (rev-vdW-DF2 was 1.0 decades off, too high in 10, and passes). The 43 full layers' densities were 27% off, which misses. On metals the outcome was right for 42 of 43 molecules that react on heating, and 18 of 27 that leave whole, which misses. Another 5 of its slowest cases hadn't ended. No rate was checked for a precursor of Mo, Ru or Hf, on a native oxide, or for any precursor on a layer. The Al₂O₃ slab isn't in its lowest form. The values here count from the slab as it was prepared, unless they say otherwise.", "definitions": "Energies are electronic ones, in eV, with no zero-point term. A binding energy, a top and a reaction energy count from the surface and the molecule apart, and are negative where they lie lower. A reaction's top is its highest saddle, or what stands in for one, and its products may lie higher still. Its barrier is that top above the whole molecule's bound state, as it's given. No barrier was searched between that state and the gas or a path's start, so the desorption barrier is taken as the binding's size. A reaction's values are those of the site where its path was followed, and its product may lie lower at another. A table of the fastest reaction's rates takes each method's own fastest at each temperature. But on a layer each reaction's way in from the gas was followed too, and gives the top where it's the harder step. A layer's loss counts from the intact layer, with any co-reactant apart. It's that of one of the better-held molecules, so a weaker one may go sooner, and the last ones later. A method that has no value for it is given r²SCAN+rVV10's in the fates. Those and the uptakes are a freshly dosed layer's, before any co-reactant. A star marks what is bound to the surface, and ·H a molecule or ligand that has taken up a hydrogen.", "rates": {"about": "Rates are by transition-state theory, from each named method's energies on r²SCAN+rVV10's structures, with a value for each temperature. The spread is the range of the methods' logarithms. rev-vdW-DF2 and optB88-vdW are close kin, so their agreement shows little. Gases are ideal, with their translation, rigid rotation, symmetry number and spin. Calculated vibrations are r²SCAN+rVV10's harmonic ones, of the whole molecule and of the surface's light atoms that it engages. A small imaginary one counts as real, and any under 50 cm⁻¹ is raised to that. Estimated vibrations come from a rule of ours, which turns a gas's rigid motions into soft vibrations and is fitted to calculated ones, so their prefactors are only typical ones. On 919 calculated states, most of them outside that fit, it misses the free energy's thermal part by 12% on average (about 13-fold in a rate at 280 °C), and by far more with bulky ligands, so it's shifted to match a like calculated state where there is one. For a bulky precursor that is bonded or reacting on an insulator's layer, that shift instead comes from fits of ours to how tightly its structure is held, made on about 4,000 calculated states. With each face left out in turn, they miss those states' thermal part by 5% on average (about threefold in a rate at 250 °C). They're less sure in the most crowded states, and at a top that is no saddle. Every site is taken to cover 0.2 nm², to match the calculated one, to ignore its neighbours and to trap each molecule that strikes it while it's empty. Desorption follows from that by detailed balance. “At once” marks a constant over kT/h, about 10¹³ s⁻¹, where this theory fails and no spread is given. A reaction's rate is how fast an unreacted site is converted for good, if that were its only reaction. A product can fall back until its by-product leaves, or until a further step uses it up, which is assumed to take a second. Only the time that a site spends unreacted is counted, so a rate can exceed that step's. A layer's group that leaves as a molecule counts as lost only once it's in the gas. An H atom that splits off an arriving molecule on a metal is assumed not to return. The rate includes the wait for a molecule, so it can't exceed the collisions, and methods that all reach that limit may still differ on the barrier. Tunnelling, other conformers and a weakly bound molecule's free gliding are left out, so the spread isn't the whole error. These are single steps on an ideal face, and not rates of growth.", "celsius": [150, 250, 350], "pressures_Pa": {"precursor": 10, "inhibitor": 100, "co-reactant": 100}}, "surfaces": {"TiN(100)": {"is": "bare TiN(100)", "work_function_eV": {"r²SCAN+rVV10": 2.79}}, "Al₂O₃": {"is": "amorphous Al₂O₃ with 7.2 OH per nm²", "note": "This is one patch of 1.1 nm² of one glass, whose sites differ from each other and from other patches'.", "slab's_band_edges_from_the_vacuum_eV": {"r²SCAN+rVV10": {"highest_filled": -6.72, "lowest_empty": -2.14}, "HSE06-D3(BJ)": {"highest_filled": -7.6, "lowest_empty": -1.92}}}}, "precursor_on_the_clean_surfaces": {"TiN(100)": {"cell": "1.16 nm², 104 atoms before the gas, 3×3 k-points and 540 eV", "doubts": ["Some of these results are doubtful; see the notes after them."], "whole_molecule": {"held_by": "1 bond between its Mo and the face's N and 3 bonds between its C and the face's Ti", "shortest_distances_Å": {"its Mo to the face's N": 2.1, "its C to the face's Ti": 2.57}, "its_most_stretched_bond": "Mo–C, by 92%", "bader_charge_of_the_bound_molecule_e": -1.02, "binding_energy_eV": {"r²SCAN+rVV10": -2.32, "rev-vdW-DF2": -1.86, "optB88-vdW": -2.1, "spread": "0.46 eV (20%)"}, "vibrations": "calculated", "desorption": {"log10_prefactor_per_second_at_250_C": 19.4, "log10_rate_constant_per_second": {"r²SCAN+rVV10": [-7.8, -2.6, 0.9], "rev-vdW-DF2": [-2.3, 1.9, 4.7], "optB88-vdW": [-5.2, -0.4, 2.7], "spread": [5.5, 4.5, 3.8]}}}, "fastest_reaction_by_r²SCAN+rVV10_at_250_C": {"equation": "Mo(cht)(CO)₃ → Mo(cht)(CO)₂* + CO*", "doubts": ["Its top is the highest structure on the lowest way through all that DFT's search calculated, and may be no true saddle.", "Some of these results are doubtful; see the notes after them."], "sort": "scission of its Mo–CO bond", "lengths_at_its_top_Å": {"Mo–C, parting": 2.22}, "bader_charge_of_the_gas's_atoms_at_its_end_e": -1.18, "barrier_eV": {"r²SCAN+rVV10": 0.69, "rev-vdW-DF2": 0.59, "optB88-vdW": 0.6, "spread": "0.10 eV (14%)"}, "top_eV": {"r²SCAN+rVV10": -1.63, "rev-vdW-DF2": -1.27, "optB88-vdW": -1.5, "spread": "0.36 eV (22%)"}, "reaction_energy_eV": {"r²SCAN+rVV10": -2.63, "rev-vdW-DF2": -2.12, "optB88-vdW": -2.36, "spread": "0.51 eV (19%)"}, "vibrations": "calculated", "log10_prefactor_per_second_at_250_C": 13.5, "notes_on_the_results": {"doubts": ["An approximate top stands in for its transition state, so its rate is rough. By r²SCAN+rVV10 at 250 °C its product mostly falls back, so its rate rests on the assumed further step, and would be higher if that is quicker.", "Its reaction energy is that of a lower form of the product, to which no way was calculated."]}}, "other_reactions": [{"equation": "Mo(cht)(CO)₃ → MoC₁₀H₈O₃*, with new covalent bonds", "r²SCAN+rVV10": {"top_eV": -1.02, "reaction_energy_eV": -1.68}, "notes_on_the_results": {"doubts": ["At 250 °C its product mostly falls back."]}}, {"equation": "Mo(cht)(CO)₃ → C₁₀H₇MoO₃* + H*, by C–H scission, on the face's metal atoms", "r²SCAN+rVV10": {"reaction_energy_eV": -1.13}}, {"equation": "Mo(cht)(CO)₃ → C₁₀H₇MoO₃* + H*, by C–H scission, with the H going to the face's N", "doubts": ["Some of these results are doubtful; see the notes after them."], "r²SCAN+rVV10": {"reaction_energy_eV": -0.84}, "notes_on_the_results": {"doubts": ["At 250 °C its product mostly falls back.", "Its reaction energy is that of a lower form of the product, to which no way was calculated."]}}], "notes_on_the_results": {"doubts": ["The bound molecule has a bond far longer than in the gas (Mo–C, by 92%), so it's only loosely called whole. Its binding, and the barriers that count from it, are those of a molecule that has already opened or partly come apart."]}}, "Al₂O₃": {"cell": "1.11 nm², 111 atoms before the gas, 1×1 k-points and 540 eV", "doubts": ["The loss of its triene wasn't among the sorts that were searched, and might be faster than any that is given."], "whole_molecule": {"held_by": "1 bond between its O and the face's Al and 1 hydrogen bond between its O and the face's H", "shortest_distances_Å": {"its O to the face's Al": 2.11, "its O to the face's H": 1.9}, "bader_charge_of_the_bound_molecule_e": -0.02, "binding_energy_eV": {"r²SCAN+rVV10": -1.17, "rev-vdW-DF2": -1.0, "optB88-vdW": -1.27, "HSE06-D3(BJ)": -1.2, "ωB97M-V": -1.18, "spread": "0.27 eV (23%)"}, "vibrations": "calculated", "desorption": {"log10_prefactor_per_second_at_250_C": 18.9, "log10_rate_constant_per_second": {"r²SCAN+rVV10": [6.3, 8.7, 10.3], "rev-vdW-DF2": [8.4, 10.4, 11.8], "optB88-vdW": [5.1, 7.8, 9.6], "HSE06-D3(BJ)": [6.0, 8.4, 10.1], "ωB97M-V": [6.3, 8.7, 10.3], "spread": [3.3, 2.6, 2.2]}}}, "fastest_reaction_by_r²SCAN+rVV10_at_250_C": {"equation": "Mo(cht)(CO)₃ → Mo(cht)(CO)₂* + CO", "sort": "loss of its CO to the gas", "lengths_at_its_top_Å": {"Mo–C, parting": 2.7, "Mo–O, forming": 2.36}, "barrier_eV": {"r²SCAN+rVV10": 1.37, "rev-vdW-DF2": 1.42, "optB88-vdW": 1.42, "HSE06-D3(BJ)": 1.47, "ωB97M-V": 1.35, "spread": "0.12 eV (9%)"}, "top_eV": {"r²SCAN+rVV10": 0.2, "rev-vdW-DF2": 0.43, "optB88-vdW": 0.15, "HSE06-D3(BJ)": 0.27, "ωB97M-V": 0.18, "spread": "0.28 eV (140%)"}, "reaction_energy_with_the_by_product_in_the_gas_eV": {"r²SCAN+rVV10": -0.01, "rev-vdW-DF2": 0.2, "optB88-vdW": -0.04, "HSE06-D3(BJ)": -0.05, "ωB97M-V": -0.29, "spread": "0.49 eV"}, "desorption_barrier_of_the_by_product_eV": {"r²SCAN+rVV10": 0.29, "rev-vdW-DF2": 0.28, "optB88-vdW": 0.35, "HSE06-D3(BJ)": 0.32, "ωB97M-V": 0.28, "spread": "0.07 eV (24%)"}, "vibrations": "calculated", "log10_prefactor_per_second_at_250_C": 12.8}, "other_reactions": [{"equation": "O–H* + Mo(cht)(CO)₃ → O–Mo(CO)₃(cht·H)*", "doubts": ["Some of these results are doubtful; see the notes after them."], "r²SCAN+rVV10": {"top_eV": -0.31, "reaction_energy_eV": -0.49}, "notes_on_the_results": {"doubts": ["At 250 °C its product mostly falls back.", "Its saddle is DFT's version of a proposed path's top, and wasn't joined to the reactants and the product, so a higher one may lie on the way.", "A neighbouring proton served, and at the path's end its group hasn't got the reacting group's own in return.", "Its reaction energy is that of a lower form of the product, to which no way was calculated."]}}]}}, "inhibitor_on_the_clean_surfaces": {"TiN(100)": {"cell": "1.16 nm², 104 atoms before the gas, 3×3 k-points and 510 eV", "whole_molecule": {"held_by": "1 bond between its N and the face's Ti", "shortest_distances_Å": {"its N to the face's Ti": 2.53}, "its_most_stretched_bond": "Si–N, by 3%", "bader_charge_of_the_bound_molecule_e": -0.07, "binding_energy_eV": {"r²SCAN+rVV10": -1.21, "rev-vdW-DF2": -0.98, "optB88-vdW": -1.16, "spread": "0.23 eV (19%)"}, "vibrations": "calculated", "desorption": {"log10_prefactor_per_second_at_250_C": 19.3, "log10_rate_constant_per_second": {"r²SCAN+rVV10": [6.1, 8.7, 10.4], "rev-vdW-DF2": [8.9, 10.9, 12.2], "optB88-vdW": [6.8, 9.2, 10.8], "spread": [2.8, 2.2, 1.8]}}}, "fastest_reaction_by_r²SCAN+rVV10_at_250_C": {"equation": "SiMe₃(NMe₂) → C₅H₁₄NSi* + H*, by C–H scission, on the face's metal atoms", "doubts": ["Some of these results are doubtful; see the notes after them."], "sort": "scission of one of its C–H bonds on the face's metal atoms", "lengths_at_its_top_Å": {"C–H, parting": 1.67}, "bader_charge_of_the_gas's_atoms_at_its_end_e": -1.1, "barrier_eV": {"r²SCAN+rVV10": 1.55, "rev-vdW-DF2": 1.55, "optB88-vdW": 1.56, "spread": "0.01 eV (1%)"}, "top_eV": {"r²SCAN+rVV10": 0.33, "rev-vdW-DF2": 0.57, "optB88-vdW": 0.41, "spread": "0.24 eV (73%)"}, "vibrations": "calculated", "log10_prefactor_per_second_at_250_C": 12.3, "notes_on_the_results": {"doubts": ["By r²SCAN+rVV10 at 250 °C its H could return within a second, so its rate holds only if that H is carried off."]}}, "log10_rate_of_the_fastest_reaction_per_site_per_second": {"r²SCAN+rVV10": [-4.5, -4.0], "rev-vdW-DF2": [-7.8, -6.7, -5.9], "optB88-vdW": [-5.9, -4.6]}, "other_reactions": [{"equation": "SiMe₃(NMe₂) → C₅H₁₄NSi* + H*, by C–H scission, with the H going to the face's N", "r²SCAN+rVV10": {"top_eV": -0.11}, "notes_on_the_results": {"doubts": ["At 250 °C its product mostly falls back."]}}, {"equation": "SiMe₃(NMe₂) → SiMe₃* + NMe₂*", "r²SCAN+rVV10": {"top_eV": 0.04}, "notes_on_the_results": {"doubts": ["At 250 °C its product mostly falls back."]}}]}, "Al₂O₃": {"cell": "1.11 nm², 111 atoms before the gas, 1×1 k-points and 540 eV", "whole_molecule": {"held_by": "1 bond between its N and the face's Al", "shortest_distances_Å": {"its N to the face's Al": 2.11}, "its_most_stretched_bond": "Si–N, by 6%", "bader_charge_of_the_bound_molecule_e": 0.01, "binding_energy_eV": {"r²SCAN+rVV10": -1.18, "rev-vdW-DF2": -1.04, "optB88-vdW": -1.27, "HSE06-D3(BJ)": -1.15, "ωB97M-V": -1.3, "spread": "0.26 eV (22%)"}, "vibrations": "calculated", "desorption": {"log10_prefactor_per_second_at_250_C": 20.1, "log10_rate_constant_per_second": {"r²SCAN+rVV10": [7.9, 10.2, 11.8], "rev-vdW-DF2": [9.6, 11.6, 12.9], "optB88-vdW": [6.8, 9.4, 11.1], "HSE06-D3(BJ)": [8.2, 10.5, 12.0], "ωB97M-V": [6.4, 9.1, 10.8], "spread": [3.2, 2.5, 2.1]}}}, "fastest_reaction_by_r²SCAN+rVV10_at_250_C": {"equation": "O–H* + SiMe₃(NMe₂) → O–SiMe₃* + HNMe₂", "doubts": ["Some of these results are doubtful; see the notes after them."], "sort": "exchange of its NMe₂ with the face's O–H", "lengths_at_its_top_Å": {"O–H, parting": 1.99, "H–N, forming": 1.04, "Si–O, forming": 2.71}, "barrier_eV": {"r²SCAN+rVV10": 0.79, "rev-vdW-DF2": 0.74, "optB88-vdW": 0.76, "HSE06-D3(BJ)": 0.78, "ωB97M-V": 0.87, "spread": "0.13 eV (16%)"}, "top_eV": {"r²SCAN+rVV10": -0.39, "rev-vdW-DF2": -0.3, "optB88-vdW": -0.51, "HSE06-D3(BJ)": -0.37, "ωB97M-V": -0.43, "spread": "0.21 eV (54%)"}, "reaction_energy_with_the_by_product_in_the_gas_eV": {"r²SCAN+rVV10": -1.04, "rev-vdW-DF2": -0.95, "optB88-vdW": -1.1, "HSE06-D3(BJ)": -1.12, "ωB97M-V": -1.07, "spread": "0.17 eV (16%)"}, "desorption_barrier_of_the_by_product_eV": {"r²SCAN+rVV10": 0.86, "rev-vdW-DF2": 0.82, "optB88-vdW": 0.94, "HSE06-D3(BJ)": 0.86, "ωB97M-V": 0.81, "spread": "0.13 eV (15%)"}, "vibrations": "calculated", "log10_prefactor_per_second_at_250_C": 13.1, "notes_on_the_results": {"doubts": ["Its saddle is very loose, or another motion's."]}}, "log10_rate_of_the_fastest_reaction_per_site_per_second": {"r²SCAN+rVV10": [1.1, 0.5, 0.1], "rev-vdW-DF2": [0.0, -0.4, -0.6], "optB88-vdW": [2.5, 1.6, 1.1], "HSE06-D3(BJ)": [0.8, 0.3, -0.1], "ωB97M-V": [1.5, 0.9, 0.4], "spread": [2.5, 2.0, 1.7]}, "other_reactions": [{"equation": "SiMe₃(NMe₂) → SiMe₃* + NMe₂*", "r²SCAN+rVV10": {"top_eV": 0.2}, "notes_on_the_results": {"doubts": ["At 250 °C its product mostly falls back."]}}]}}, "inhibitor_layers": {"TiN(100)": {"form": "a layer of SiC₅H₁₄N from SiMe₃(NMe₂), held by C–Ti and N–Ti bonds (SiMe₃(NMe₂) → SiC₅H₁₄N* + ½ H₂)", "doubts": ["Some of these results are doubtful; see the notes after them."], "molecules_in_the_cell": 4, "molecules_per_nm2": 2.2, "height_Å": 5.5, "bonds_to_the_face": {"C–Ti": {"for_each_molecule": 1.0, "mean_Å": 2.22}, "N–Ti": {"for_each_molecule": 1.0, "mean_Å": 2.41}}, "share_of_the_face_hidden_from_above": 0.92, "widest_opening_from_above_Å": 1.5, "widest_opening_with_one_missing_Å": 5.3, "energy_of_adding_the_first_eV": {"r²SCAN+rVV10": -0.99, "rev-vdW-DF2": -0.67, "optB88-vdW": -0.88, "spread": "0.32 eV (32%)"}, "notes_on_the_results": {"doubts": ["By r²SCAN+rVV10 this form wouldn't be taken up in 100 s at 100 Pa and then stay for a second, between 100 and 300 °C, so the layer may not form.", "The program warned of the cell with 1 molecule (density in vacuum).", "The program warned of the cell with 2 molecules (density in vacuum).", "The program warned of the cell with 3 molecules (density in vacuum).", "The program warned of the cell with 4 molecules (density in vacuum).", "The program warned of the cell with 5 molecules (density in vacuum).", "The program warned of the layer with a hole (density in vacuum)."]}}, "Al₂O₃": {"form": "a layer of SiC₃H₉ from SiMe₃(NMe₂), held by Si–O bonds, in place of some of the face's H (SiMe₃(NMe₂) + H* → SiC₃H₉* + C₂H₇N)", "molecules_in_the_cell": 3, "molecules_per_nm2": 2.7, "height_Å": 3.8, "bonds_to_the_face": {"Si–O": {"for_each_molecule": 1.0, "mean_Å": 1.63}}, "share_of_the_face_hidden_from_above": 0.8, "widest_opening_from_above_Å": 3.7, "widest_opening_with_one_missing_Å": 4.5, "face's_protons_left_in_the_cell": {"O–H": 5}, "energy_of_adding_the_first_eV": {"r²SCAN+rVV10": -1.11, "rev-vdW-DF2": -0.98, "optB88-vdW": -1.13, "HSE06-D3(BJ)": -1.21, "ωB97M-V": -1.12, "spread": "0.23 eV (21%)"}, "loss_by_heat": {"equation": "C₃H₉OSi* + H* → C₃H₁₀OSi", "top_eV": {"r²SCAN+rVV10": 0.56, "rev-vdW-DF2": 0.49, "optB88-vdW": 0.5, "HSE06-D3(BJ)": 0.61, "ωB97M-V": 0.6, "spread": "0.12 eV (21%)"}, "note": "In r²SCAN+rVV10 its top is crossed far faster than this, and the rate is set by the escape of what leaves.", "reaction_energy_with_the_by_product_adsorbed_eV": {"r²SCAN+rVV10": 0.43, "rev-vdW-DF2": 0.39, "optB88-vdW": 0.38, "HSE06-D3(BJ)": 0.45, "ωB97M-V": 0.38, "spread": "0.07 eV (16%)"}, "reaction_energy_with_the_by_product_in_the_gas_eV": {"r²SCAN+rVV10": 1.61, "rev-vdW-DF2": 1.56, "optB88-vdW": 1.82, "HSE06-D3(BJ)": 1.65, "ωB97M-V": 1.65, "spread": "0.26 eV (16%)"}, "vibrations": "calculated", "log10_rate_per_molecule_per_second": {"r²SCAN+rVV10": [0.8, 4.3, 6.6], "rev-vdW-DF2": [1.3, 4.7, 7.0], "optB88-vdW": [-1.7, 2.3, 5.0], "HSE06-D3(BJ)": [0.3, 3.9, 6.3], "ωB97M-V": [0.2, 3.8, 6.3], "spread": [3.0, 2.4, 2.0]}}, "loss_by_H₂": {"equation": "C₃H₉OSi* + H₂ → C₃H₁₀OSi + H*", "top_eV": {"r²SCAN+rVV10": 1.91, "rev-vdW-DF2": 1.88, "optB88-vdW": 1.98, "HSE06-D3(BJ)": 1.87, "ωB97M-V": 2.05, "spread": "0.18 eV (9%)"}, "reaction_energy_with_the_by_product_in_the_gas_eV": {"r²SCAN+rVV10": 2.01, "rev-vdW-DF2": 1.84, "optB88-vdW": 2.13, "HSE06-D3(BJ)": 1.99, "ωB97M-V": 2.03, "spread": "0.29 eV (14%)"}, "vibrations": "calculated", "log10_rate_per_molecule_per_second": {"r²SCAN+rVV10": [-19.6, -15.1, -12.1], "rev-vdW-DF2": [-19.2, -14.9, -11.9], "optB88-vdW": [-20.4, -15.8, -12.7], "HSE06-D3(BJ)": [-19.1, -14.8, -11.8], "ωB97M-V": [-21.3, -16.5, -13.3], "spread": [2.2, 1.7, 1.5]}}}}, "precursor_on_a_full_layer": {"TiN(100)": "It wasn't calculated, since this layer isn't shown to stay at any of these temperatures, by any of the methods.", "Al₂O₃": {"note": "These take the layer as given, though r²SCAN+rVV10 doesn't show it to stay at 150 or 250 or 350 °C.", "cell": "1.11 nm², with 147 atoms in the slab and its layer, 1×1 k-points and a cutoff of 540 eV", "doubts": ["Some of these results are doubtful; see the notes after them."], "not_searched": ["No attack on the inhibitor was searched, since none of the usual sorts suits it and this precursor.", "The clean face's reaction O–H* + Mo(cht)(CO)₃ → O–Mo(CO)₃(cht·H)* wasn't searched here."], "whole_molecule": {"held_by": "hydrogen bonding of its O to the face's H", "shortest_distances_Å": {"its O to the face's H": 1.95}, "height_of_its_Mo_above_the_undisturbed_layer's_highest_heavy_atom_Å": 1.5, "bader_charge_of_the_bound_molecule_e": -0.02, "binding_energy_eV": {"r²SCAN+rVV10": -0.83, "rev-vdW-DF2": -0.71, "optB88-vdW": -1.02, "HSE06-D3(BJ)": -0.87, "ωB97M-V": -0.89, "spread": "0.31 eV (37%)"}, "vibrations": "estimated", "desorption": {"log10_prefactor_per_second_at_250_C": 17.9, "log10_rate_constant_per_second": {"r²SCAN+rVV10": [9.4, 11.0, 12.1], "rev-vdW-DF2": [10.8, 12.2, 13.1], "optB88-vdW": [7.2, 9.2, 10.6], "HSE06-D3(BJ)": [8.9, 10.7, 11.8], "ωB97M-V": [8.7, 10.5, 11.6], "spread": [3.6, 3.0, 2.5]}}}, "fastest_reaction_by_r²SCAN+rVV10_at_250_C": {"equation": "Mo(cht)(CO)₃ → Mo(cht)(CO)₂* + CO", "doubts": ["Its by-product was started where a simple model of dispersion holds it well, so it may bind more strongly elsewhere on the surface."], "sort": "loss of its CO to the gas", "lengths_at_its_top_Å": {"Mo–C, parting": 3.02, "Mo–O, forming": 2.55}, "barrier_eV": {"r²SCAN+rVV10": 2.37, "rev-vdW-DF2": 2.53, "optB88-vdW": 2.34, "HSE06-D3(BJ)": 2.27, "ωB97M-V": 2.13, "spread": "0.40 eV (17%)"}, "top_eV": {"r²SCAN+rVV10": 1.54, "rev-vdW-DF2": 1.82, "optB88-vdW": 1.32, "HSE06-D3(BJ)": 1.4, "ωB97M-V": 1.24, "spread": "0.58 eV (38%)"}, "reaction_energy_with_the_by_product_in_the_gas_eV": {"r²SCAN+rVV10": 1.22, "rev-vdW-DF2": 1.45, "optB88-vdW": 1.03, "HSE06-D3(BJ)": 1.16, "ωB97M-V": 0.8, "spread": "0.65 eV (53%)"}, "desorption_barrier_of_the_by_product_eV": {"r²SCAN+rVV10": 0.15, "rev-vdW-DF2": 0.15, "optB88-vdW": 0.21, "HSE06-D3(BJ)": 0.17, "ωB97M-V": 0.16, "spread": "0.06 eV (40%)"}, "vibrations": "estimated", "log10_prefactor_per_second_at_250_C": 12.4}, "log10_rate_of_the_fastest_reaction_per_site_per_second": {"r²SCAN+rVV10": [-20.6, -17.0, -14.5], "rev-vdW-DF2": [-24.0, -19.7, -16.8], "optB88-vdW": [-18.0, -14.9, -12.8], "HSE06-D3(BJ)": [-19.0, -15.7, -13.4], "ωB97M-V": [-17.1, -14.1, -12.1], "spread": [6.9, 5.6, 4.7]}, "notes_on_the_results": {"doubts": ["D3's coefficients for Mo switch near these structures, by a step of about 0.13 eV for each such atom, so HSE06-D3(BJ)'s values are less sure."]}}}, "precursor_on_a_layer_with_one_molecule_missing": {"TiN(100)": "It wasn't calculated, since this layer isn't shown to stay at any of these temperatures, by any of the methods.", "Al₂O₃": {"note": "These take the layer as given, though r²SCAN+rVV10 doesn't show it to stay at 150 or 250 or 350 °C.", "cell": "1.11 nm², with 135 atoms in the slab and its layer, 1×1 k-points and a cutoff of 540 eV", "not_searched": ["No attack on the inhibitor was searched, since none of the usual sorts suits it and this precursor.", "The clean face's reaction O–H* + Mo(cht)(CO)₃ → O–Mo(CO)₃(cht·H)* wasn't searched here."], "whole_molecule": {"held_by": "bonding of its O to the face's Al", "shortest_distances_Å": {"its O to the face's Al": 2.08}, "height_of_its_Mo_above_the_undisturbed_layer's_highest_heavy_atom_Å": -0.2, "bader_charge_of_the_bound_molecule_e": -0.02, "binding_energy_eV": {"r²SCAN+rVV10": -1.02, "rev-vdW-DF2": -0.83, "optB88-vdW": -1.19, "HSE06-D3(BJ)": -1.03, "ωB97M-V": -1.1, "spread": "0.36 eV (35%)"}, "vibrations": "estimated", "desorption": {"log10_prefactor_per_second_at_250_C": 18.6, "log10_rate_constant_per_second": {"r²SCAN+rVV10": [7.6, 9.7, 11.1], "rev-vdW-DF2": [9.8, 11.5, 12.6], "optB88-vdW": [5.5, 8.1, 9.7], "HSE06-D3(BJ)": [7.4, 9.6, 11.0], "ωB97M-V": [6.7, 9.0, 10.5], "spread": [4.3, 3.4, 2.9]}}}, "fastest_reaction_by_r²SCAN+rVV10_at_250_C": {"equation": "Mo(cht)(CO)₃ → Mo(cht)(CO)₂* + CO", "doubts": ["Some of these results are doubtful; see the notes after them."], "sort": "loss of its CO to the gas", "lengths_at_its_top_Å": {"Mo–C, parting": 2.74, "Mo–O, forming": 2.23}, "barrier_eV": {"r²SCAN+rVV10": 1.58, "rev-vdW-DF2": 1.7, "optB88-vdW": 1.57, "HSE06-D3(BJ)": 1.72, "ωB97M-V": 1.5, "spread": "0.22 eV (14%)"}, "top_eV": {"r²SCAN+rVV10": 0.56, "rev-vdW-DF2": 0.87, "optB88-vdW": 0.38, "HSE06-D3(BJ)": 0.68, "ωB97M-V": 0.4, "spread": "0.49 eV (87%)"}, "reaction_energy_with_the_by_product_in_the_gas_eV": {"r²SCAN+rVV10": 0.13, "rev-vdW-DF2": 0.39, "optB88-vdW": 0.0, "HSE06-D3(BJ)": 0.17, "ωB97M-V": -0.18, "spread": "0.57 eV (438%)"}, "desorption_barrier_of_the_by_product_eV": {"r²SCAN+rVV10": 0.3, "rev-vdW-DF2": 0.27, "optB88-vdW": 0.39, "HSE06-D3(BJ)": 0.33, "ωB97M-V": 0.33, "spread": "0.12 eV (40%)"}, "vibrations": "calculated and estimated", "log10_prefactor_per_second_at_250_C": 11.8, "notes_on_the_results": {"doubts": ["Its saddle wasn't followed down to the reactants and the products."]}}, "log10_rate_of_the_fastest_reaction_per_site_per_second": {"r²SCAN+rVV10": [-10.4, -8.9, -8.0], "rev-vdW-DF2": [-14.0, -11.9, -10.4], "optB88-vdW": [-8.2, -7.2, -6.5], "HSE06-D3(BJ)": [-11.8, -10.1, -8.9], "ωB97M-V": [-8.5, -7.4, -6.7], "spread": [5.8, 4.7, 3.9]}}}, "comparison": {"about": "These are calculated steps on ideal slabs, and no forecast of whether or where a film grows, even where the methods agree. A rule that we built on such steps called 22 of 50 published cases of selective deposition rightly (44%), where always saying “no selectivity” gets 25. What follows comes from the same states as the rates above. The precursor's uptake is how often an empty site gains it for at least a second. Where the bound molecule stays that long, every collision is assumed to count, less any that a calculated saddle before that state turns back. Otherwise it's the collisions times the chance of its likeliest reaction that leaves its central atom there. It has a range where a product can fall back or carry that atom off, or where the whole molecule, if it ignored its neighbours, would fill most sites but leaves within a second, as the further step that uses that state up takes a second or no time. Where r²SCAN+rVV10 has a by-product leave within that second, its calculated exit is the further step, and gives no range. By our own criterion the inhibitor stays where a lone molecule takes the layer's form within 100 s at 100 Pa, and then can't return to the gas within a second. A form that loses an H to a metal, or an acidic one to a bare metallic nitride's N or a metal's adsorbed O (whose hop to the metal is assumed), stays instead unless it's over 0.2 eV uphill in free energy, with that H adsorbed or gone as H₂ at 0.1 Pa, and always where we lack the H's energy. The layer is then taken to be complete, unless heat removes one of its molecules, or takes one over the top of a scission on a metal (other than a β hydrogen's), within a second, which may only thin it, and the precursor then has no rate. Nor has it where a form that wouldn't last crosses such a top, or loses one of two fragments other than H, sooner than it returns to the gas. Otherwise, where no form stays the surface is taken to be clean, though a few molecules may still break there, and where only another form does, whose layer wasn't calculated, the precursor has no rate. A layer is full by our own cut-off on what a further molecule gains, and a missing molecule's site is as it was before the inhibitor came. Further bonds, cross-links and reactions of a molecule's leftover ligands are left out, and only a few sorts of loss were searched. A form that has given off a by-product is assumed not to return, though on a hydroxylated oxide it might, by taking a neighbouring OH's proton.", "the_inhibitor's_fate": {"TiN(100)": {"r²SCAN+rVV10": ["reacts too slowly to stay", "reacts too slowly to stay", "reacts too slowly to stay"], "rev-vdW-DF2": ["reacts too slowly to stay", "reacts too slowly to stay", "reacts too slowly to stay"], "optB88-vdW": ["reacts too slowly to stay", "reacts too slowly to stay", "reacts too slowly to stay"]}, "Al₂O₃": {"r²SCAN+rVV10": ["thins or decomposes", "thins or decomposes", "thins or decomposes"], "rev-vdW-DF2": ["thins or decomposes", "thins or decomposes", "thins or decomposes"], "optB88-vdW": ["stays", "thins or decomposes", "thins or decomposes"], "HSE06-D3(BJ)": ["thins or decomposes", "thins or decomposes", "thins or decomposes"], "ωB97M-V": ["thins or decomposes", "thins or decomposes", "thins or decomposes"]}}, "log10_of_the_precursor's_uptake_on_TiN(100)_over_that_on_Al₂O₃": {"without the inhibitor": {"r²SCAN+rVV10": ["3.4 to 9.6", "4.1 to 8.9", "4.6 to 8.4"], "rev-vdW-DF2": ["5.3 to 12.3", "5.6 to 11.1", "3.7 to 10.3"], "optB88-vdW": ["2.0 to 9.0", "3.0 to 8.4", "3.2 to 7.7"], "spread": [3.3, 2.7, 2.6]}}, "at_250_C": {"the inhibitor": "By r²SCAN+rVV10, on TiN(100) the inhibitor reacts too slowly to stay, and on Al₂O₃ it thins or decomposes. On TiN(100) the inhibitor would react in about 10^4.5 s, so a longer dose or a slightly lower barrier would leave some of it. On Al₂O₃ heat removes a better-held molecule of the layer in about 10^-4 s (C₃H₉OSi* + H* → C₃H₁₀OSi, +1.6 eV). What that leaves can differ from the calculated gap.", "without the inhibitor": "By r²SCAN+rVV10, on TiN(100) the precursor binds by 2.3 eV and stays, and is assumed to be taken up at every collision, which is an upper limit, as any barrier on its way in is left out. On TiN(100) its bound state already has a bond far longer than in the gas, and so is partly reacted. On Al₂O₃ the precursor is taken up by reacting (Mo(cht)(CO)₃ → Mo(cht)(CO)₂* + CO), at about 10^-5 s⁻¹, or at very roughly 10^0 s⁻¹ if the product of another path (O–H* + Mo(cht)(CO)₃ → O–Mo(CO)₃(cht·H)*), which can fall back, is used up at once. Its calculated uptake is at least tenfold faster on TiN(100) by all 3 methods."}}, "run_times": {"about": "Measured hours of all the calculations that this pair draws on, most of which other records share. A card is a GPU.", "programs": ["dft", "dft", "PET-MAD-S 1.6.0", "simple-dftd3 1.7"], "r²SCAN+rVV10": {"core_hours": 1476.82, "card_hours": 2.46}, "rev-vdW-DF2": {"core_hours": 129.94}, "optB88-vdW": {"core_hours": 130.33}, "HSE06-D3(BJ)": {"core_hours": 23.37, "card_hours": 0.16}, "ωB97M-V": {"core_hours": 64.34, "card_hours": 0.29}, "searches, and other runs": {"core_hours": 626.39, "card_hours": 0.3}}}